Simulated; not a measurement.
{"formula": "LaBiCu2O2Se2", "space_group": "P4mm", "property": "point defect", "of": {"defect": "N on O's site"}, "method": {"name": "HSE06 supercell at one k-point, with the atoms held where r²SCAN left them after a search in PBEsol, and corrected for its size", "program": "VASP 6.6.1, with our DFT code for the band gap and the permittivities, and pydefect 0.10.1 for the correction"}, "notes": ["Only the nearest neighbours are listed, so longer bonds may be left out.", "A shallow level's depth isn't the hybrid's own, since the model takes its mass and permittivity from the study in r²SCAN.", "The remaining notes are on the crystal's structure and ground state.", "r²SCAN binds monovalent Cu in oxides too weakly against divalent Cu and the metal, by about 0.1 eV for each Cu atom in our test against measurement. So it makes Cu₂O unstable against CuO and Cu, though the real one is stable.", "The ground state's two gaps alone don't show whether spin–orbit coupling has inverted the bands.", "r²SCAN puts Cu's and Ag's filled d levels too high, so such a compound's gap is typically 0.6 to 1.1 eV too narrow, and can close.", "With spin–orbit coupling a gap in r²SCAN is usually too narrow, unless the bands are inverted, so it needn't be nearer the real one than the gap without."], "caution": "Some of these results are doubtful; see the notes after them.", "structure": {"cell": {"a": 3.994, "c": 8.902}, "sites": [["La", "1a", 0, 0, 0], ["Bi", "1b", 0.5, 0.5, 0.2795], ["Cu", "2c", 0.5, 0, 0.6483], ["O", "2c", 0.5, 0, 0.1498], ["Se", "1a", 0, 0, 0.4843], ["Se", "1b", 0.5, 0.5, 0.8223]], "relaxed_in": "r²SCAN", "starting_structure": "a calculated one from the Open Quantum Materials Database"}, "values": {"host_band_gap_eV": 1.01, "stable_charges": [0, -1], "transition_levels": [{"charges": "0/-1", "above_valence_band_eV": 0.01, "below_conduction_band_eV": 1.0, "kind": "shallow acceptor"}]}, "ground_state": {"method": "r²SCAN", "program": "our DFT code", "energy_above_hull_meV_per_atom": 8, "magnetic_order": "none"}, "notes_on_the_results": {"notes": ["Charges from +1 to −1 were calculated, in a supercell of 64 atoms whose images lie 11.3 Å apart. There, at one mean-value k-point, away from Γ, VASP relaxed ten defect structures with PBEsol, and then, with r²SCAN, the best at each charge that the defect held. A relaxation stops, often at its first step in the second functional, once it is predicted to gain under 4 meV more in the first or 8 meV in the second, and that gain is counted. One that runs out of steps may have up to 50 meV left. The size correction (after Kumagai and Oba) uses a static permittivity of 23 to 63 by axis, from our DFT code's perturbation theory with r²SCAN. That functional gives this crystal a direct gap of only 0.48 eV, so the permittivity is a rough one, from a coarse k-mesh that avoids the points of high symmetry.", "VASP then ran HSE06 on two of the defect's structures and on the perfect cell, with the atoms held. Those are the states that were stable in r²SCAN or might become so, and the hybrid hasn't tested any other charge. The valence-band top is the perfect cell's highest level, moved by r²SCAN's step from its k-point to the true top, and the gap of 1.0 eV is HSE06's by our DFT code. These values leave out spin–orbit coupling, which narrows the ground state's gap by 0.22 eV.", "As the Fermi level rises through the gap, the defect's charge goes from 0 to −1. (0/−1) is shallow: no deeper state of its hole was found, and a hydrogen-like model with a calculated band mass of 1.5 free-electron masses binds it by roughly 0.01 eV. No positive state was found to be stable in the gap.", "Counting from the valence-band top, the study from r²SCAN's energies, in the same gap, has (0/−1) shallow, about 0.01 eV from the valence-band top by a hydrogen-like model.", "At a charge of −1, it has 2 Bi at 2.21 Å and 2 La at 2.38 Å, where O had 2 Bi at 2.31 Å and 2 La at 2.40 Å.", "In HSE06 some of the charge is in a band at a charge of 0, so that state is left out.", "These further numbers aren't settled. A state at a charge of 0 isn't counted, since some of the charge is in a band. If it is counted, then by HSE06's own states, at 0 and −1, (0/−1) lies 0.14 eV above the valence-band top. The energy of so spread a hole depends on the cell. At its one k-point, the perfect crystal's highest filled level lies 0.05 eV below the valence-band top, and the hole gains up to 0.12 eV by exchange with itself."], "on_the_method": {"known_error": "Only two deep acceptors' levels were checked, which were 0.06 and 0.13 eV deeper than measured."}}, "run_times": {"this_property": ["Our DFT code, r²SCAN single point, 2 runs (8 atoms): 7 s (64 k-points) and 7 s (294 k-points) on 4 vCPUs (AMD EPYC).", "Our DFT code, HSE06 single point with band energies (8 atoms, 147 k-points, bands at 1 k-point): 56 s on 16 vCPUs (AMD EPYC).", "Our DFT code, r²SCAN single point with band energies (8 atoms, 128 k-points, bands at 4 k-points): 9 s on 4 vCPUs (AMD EPYC).", "Our DFT code, r²SCAN DFPT permittivity and Born charges with their ground state (8 atoms, 64 k-points): 4.7 min on 4 vCPUs (AMD EPYC).", "Our DFT code, r²SCAN DFPT Γ-point phonons with their ground state (8 atoms, 64 k-points): 21 min on 4 vCPUs (AMD EPYC).", "pydefect, finite-size charge corrections, 10 runs: 2 to 3 s each on 4 vCPUs, summing to 22 s.", "Its runs, timed or not, include those on the perfect crystal, and the semilocal search for the defect's structures."]}}